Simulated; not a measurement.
{"title": "Selective deposition: MoCl₅ [molybdenum pentachloride] on a layer of the inhibitor ethanedithiol [1,2-ethanedithiol] on bare W(110)", "layer": {"each_molecule_binds_by": "ethanedithiol → C₂H₅S₂* + ½ H₂", "molecules_in_the_full_cell": 5, "molecules_per_nm2": 3.4, "note": "The layer is taken as given here, whether or not it would form and last at a process's temperature."}, "notation": "A star marks what is bound to the surface, and an inhibitor's group is written as its formula in square brackets.", "series": [{"series": "Selective deposition: MoCl₅ [molybdenum pentachloride] on a layer of ethanedithiol [1,2-ethanedithiol] on each surface", "what_changes": "the surface"}, {"series": "Selective deposition: each precursor on a layer of ethanedithiol [1,2-ethanedithiol] on bare W(110)", "what_changes": "the precursor"}, {"series": "Selective deposition: MoCl₅ [molybdenum pentachloride] on a layer of each inhibitor on bare W(110)", "what_changes": "the inhibitor"}], "method": {"slab": "The slab was cut from the bulk crystal, with 4 atomic layers. The lowest 2 are held at the bulk's places. Its pattern was then repeated in a wider cell. Learned potentials proposed the layer's packing. For this record DFT relaxed all but the 42 held atoms of the slab's 129 (W₈₄C₁₀H₂₅S₁₀), in a periodic cell of 12.94 by 12.94 Å at 118° (1.48 nm²) that is 27.5 Å high. Those atoms and that height are the full layer's.", "dft": "Plane-wave PAW DFT, with a cutoff of 510 eV (around which the plane waves fade out), a 2×2 mesh of k-points shifted from Γ by 0.5 and 0.5 of a step, Gaussian smearing of 0.2 eV and a dipole correction. Each gas is one molecule in a box, at the same cutoff. Structures were converged on r²SCAN+rVV10's own forces, to 0.05 eV/Å, or at worst 0.1, unless a doubt says otherwise, by our optimiser, in which a learned potential only chooses the next point. Each energy is then a single point with a search for lower electronic states, magnetic ones included. The values in optB88-vdW and rev-vdW-DF2 are such single points on r²SCAN+rVV10's structures, and not those methods' own minima or saddles.", "search": "The structures were proposed by the potential PET-MAD (PET-MAD-S 1.6, learned from r²SCAN without spin), with D3(BJ) added. For binding, the whole precursor was dropped on the layer from up to 32 starts, and the lowest were briefly annealed with the layer. A reaction's own start counts as bound too, unless the potential's way in to it has a hump that would hinder it. A lower start behind such a hump is noted, or listed as a reaction if it binds by over 1.8 eV. Each search's energies count from the lowest, in DFT, of a few forms of the layer alone, among them any lower one that it had itself made. These reactions were searched, unless a note says otherwise: the sort that is fastest on the clean face and up to two others, at the roomiest places that the layer leaves, and the likeliest of a few sorts of attack on the inhibitor. For each, the precursor was lowered into the layer from up to 32 starts, held with its bonds half made, and annealed. The lowest structures were climbed to saddles, or scanned along those bonds. Where the top was low, the precursor was also drawn back out by stages, to look for a higher point on its way in. DFT then converged the best path's top and its products, but didn't follow the path between them. A saddle has a negative curvature in DFT along the reacting bonds, and may have soft unstable motions besides. Where none was reached, the top is a structure that springs held, without the springs' energy, which can lie above or below the true saddle. Where the way in has a top too, the values are for the one whose free energy at 500 K is estimated to be higher, and each rate takes whichever is higher by its own method and temperature. A second learned potential also annealed some of the best structures, and its structure is used where DFT found that clearly lower. A lower pose or path, or another reaction altogether, may exist.", "warnings": "The optimiser's points go through the program's interface for dynamics, which can warn of a trajectory's energy whenever the search jumps to an unrelated structure. A real change of electronic state at a given structure shows against its single point, and is then listed as a doubt.", "states": "All of these are r²SCAN+rVV10's, unless a key names another method. An atom's number is its place in the cell, and a bonded neighbour is any atom within about 1.3 times the sum of the covalent radii, which at a saddle can be a mere contact. Energies count from the surface before the step, with any arriving gas far away. Atoms' moments are Hirshfeld's. The dipole is the whole cell's, and is positive where its positive end is on top. The room above a site is the mean distance to the inhibitors' nearest heavy atom from points 1.5, 3 and 4.5 Å above it, each counted up to 6 Å. Positions are those of the precursor and the atoms that hold it, with the vacuum along +z.", "rates": "Rates are by transition-state theory, from each named method's energies on r²SCAN+rVV10's structures, with a value for each temperature. The spread is the range of the methods' logarithms. rev-vdW-DF2 and optB88-vdW are close kin, so their agreement shows little. Gases are ideal, with their translation, rigid rotation, symmetry number and spin. Vibrations from the clean face are r²SCAN+rVV10's harmonic ones for the same sort of state without the inhibitor, so they leave out any entropy that crowding takes. Estimated vibrations come from a rule of ours, which turns a gas's rigid motions into soft vibrations and is fitted to calculated ones, so their prefactors are only typical ones. On 919 calculated states, most of them outside that fit, it misses the free energy's thermal part by 12% on average (about 13-fold in a rate at 280 °C), and by far more with bulky ligands, so it's shifted to match a like calculated state where there is one. Every site is taken to cover 0.2 nm², to match the calculated one, to ignore its neighbours and to trap each molecule that strikes it while it's empty. Desorption follows from that by detailed balance. “At once” marks a constant over kT/h, about 10¹³ s⁻¹, where this theory fails and no spread is given. A reaction's rate is how fast an unreacted site is converted for good, if that were its only reaction. A product can fall back until its by-product leaves, or until a further step uses it up, which is assumed to take a second. Only the time that a site spends unreacted is counted, so a rate can exceed that step's. The rate includes the wait for a molecule, so it can't exceed the collisions, and methods that all reach that limit may still differ on the barrier. Tunnelling, other conformers and a weakly bound molecule's free gliding are left out, so the spread isn't the whole error. These are single steps on an ideal face, and not rates of growth."}, "known_errors": ["This method's transition states missed our check against measurements: r²SCAN+rVV10 put 18 of 19, mostly of small molecules on silicon and metals, lower against the gas than experiments do, and was off by 0.38 eV on average (76% of their mean size, or 3.7 decades in a rate at 250 °C), and rev-vdW-DF2 by 0.30 eV (59%). A second check judged r²SCAN+rVV10's mean errors by pass marks that we fixed beforehand. Its measurements are mostly of small molecules, and its desorptions mostly of weakly bound ones, near 200 K. The 55 free-energy barriers to desorption from metals were 22% off, mostly too high, which passes, but is no better than guessing one value for all (rev-vdW-DF2 was 30% off, mostly too low, and misses). Without Au and Ag r²SCAN+rVV10's error is 32%, which would miss. The 31 on bare oxides and graphite were 18% off, which passes (rev-vdW-DF2 was 29% off, and misses). The 20 prefactors of desorption were 1.5 decades off, mostly too high, which only just passes, but is no better than guessing one value for all. The 16 free-energy barriers to a first reaction on metals were 26% off, mostly too low, which misses (rev-vdW-DF2 was 26% off, mostly too low, and misses). The 14 free-energy barriers to a layer's decomposition on metals were 51% off, mostly too high, which misses, and is no better than guessing one value for all (rev-vdW-DF2 was 50% off, and misses). The worst was four times too high, in a perfect layer that left its fragments no free site, and 3 more layers gave no value. The 10 chances that a precursor reacts at a collision were 4.2 decades off, too high in 8, which misses, and is no better than guessing one value for all (rev-vdW-DF2 was 4.0 decades off, too high in 8, and misses). About half of those references are our estimates from the dose that saturates a face, whereas the calculation is for its best site. The 12 chances that H₂ or CH₄ reacts at a collision with a metal were 1.6 decades off, too high in 12, which passes (rev-vdW-DF2 was 1.0 decades off, too high in 10, and passes). The 43 full layers' densities were 27% off, which misses. On metals the outcome was right for 42 of 43 molecules that react on heating, and 18 of 27 that leave whole, which misses. Another 5 of its slowest cases hadn't ended. No rate was checked for a precursor of Mo, Ru or Hf, on a native oxide, or for any precursor on a layer.", "The layer is one packing in a small periodic cell, on an ideal slab, and a missing molecule repeats in every cell. A real layer has a range of gaps, and boundaries and dirt, and can spread aside to make room. A co-reactant can also change it, as by hydrolysing a silane's remaining ligands. So these numbers don't say whether a real film grows. No barrier in a layer has been checked against a measurement.", "Forty cases on layers were searched again, from another seed and with twice the effort. In r²SCAN+rVV10, 76 bound states moved by 0.06 eV on average (5% of the binding), and three were lower by 0.2 to 0.9 eV. 126 reactions' tops moved by 0.15 eV (13% of their mean distance from the gas's level): 12 were lower by 0.2 to 1.3 eV, and 14 higher by 0.2 to 1.0. So the fastest rate at 250 °C moved over a hundredfold on 17 of 75 faces. Both searches share their potentials and their rules for sites, and can miss the same path.", "Outside the rates, energies are electronic ones, extrapolated to no smearing, with no zero-point, thermal or entropy terms and no spin–orbit coupling. They hold for this slab and coverage, and the slab's size wasn't varied for this case.", "These are calculated steps on ideal slabs, and no forecast of whether or where a film grows, even where the methods agree. A rule that we built on such steps called 22 of 50 published cases of selective deposition rightly (44%), where always saying “no selectivity” gets 25."], "on_the_layer_with_one_molecule_missing": {"the_layer_alone": {"room_above_the_roomiest_site_Å": 3.3, "work_function_eV": 2.66, "dipole_e_Å": 1.96}, "binding": {"doubts": ["Some of these results are doubtful; see the notes after them."], "value": {"quantity": "adsorption energy of the whole precursor, which is negative where it binds", "eV": {"r²SCAN+rVV10": -5.71, "optB88-vdW": -5.19, "rev-vdW-DF2": -5.22}, "agreement": "The slab's 3 methods with dispersion agree on the sign, and span 0.52 eV, or 9% of r²SCAN+rVV10's value."}, "held_by": "bonding of its Mo to the face's W and bonding of its Cl to the face's W", "shortest_distances_Å": {"its Cl to the face's W": 2.5, "its Mo to the face's W": 2.53}, "height_of_its_Mo_above_the_undisturbed_layer's_highest_heavy_atom_Å": -1.2, "bader_charge_of_the_bound_molecule_e": -1.97, "notes_on_the_results": {"doubts": ["The search moved inhibitors by up to 2.1 Å across the face, and the energies include that. No barrier to those moves was calculated, so the layer may block more than this shows."]}}, "reactions": [{"sort": "scission of its Mo–Cl bond", "equation": "MoCl₅ → MoCl₄* + Cl*", "outcome": "DFT converged a saddle.", "doubts": ["Some of these results are doubtful; see the notes after them."], "values": [{"quantity": "energy of the saddle, from the layer and the gas apart", "eV": {"r²SCAN+rVV10": -5.54, "optB88-vdW": -5.11, "rev-vdW-DF2": -5.09}, "agreement": "The slab's 3 methods with dispersion agree on the sign, and span 0.45 eV, or 8% of r²SCAN+rVV10's value."}, {"quantity": "barrier, from the bound precursor to the saddle", "eV": {"r²SCAN+rVV10": 0.17, "optB88-vdW": 0.07, "rev-vdW-DF2": 0.13}, "agreement": "The slab's 3 methods with dispersion span 0.10 eV, or 59% of r²SCAN+rVV10's value."}, {"quantity": "that top less the same reaction's on the clean face, each from its own reactants apart, in its own cell and at its own best site, which needn't be the same one", "eV": {"r²SCAN+rVV10": 1.22, "optB88-vdW": 0.88, "rev-vdW-DF2": 1.05}, "agreement": "The slab's 3 methods with dispersion agree on the sign, and span 0.34 eV, or 28% of r²SCAN+rVV10's value."}, {"quantity": "reaction energy with all the products on the surface, from the layer and the gas apart", "eV": {"r²SCAN+rVV10": -5.95, "optB88-vdW": -5.56, "rev-vdW-DF2": -5.56}, "agreement": "The slab's 3 methods with dispersion agree on the sign, and span 0.39 eV, or 7% of r²SCAN+rVV10's value."}], "states": [{"state": "the reaction's top", "energy_eV": -5.54, "lengths_Å": {"Mo121–Cl124": 3.54, "Mo121–W70": 2.92, "Cl124–W71": 2.37}, "height_of_its_Mo_above_the_undisturbed_layer's_highest_heavy_atom_Å": -1.2, "bonded_neighbours_Å": {"W70": "Cl125 2.48, 10 W at 2.73 to 3.18, Mo121 2.92", "W71": "Cl124 2.37, 10 W at 2.69 to 3.21", "Mo121": "Cl123 2.36, Cl125 2.37, Cl122 2.39, W65 2.58, W69 2.89, W70 2.92, W64 3.29", "Cl124": "W71 2.37"}, "bader_charges_e": {"W70": 0.27, "W71": 0.34, "Mo121": 1.01, "Cl124": -0.61}, "moments_muB": {"cell": 1.33, "W70": 0.0, "W71": 0.01, "Mo121": 1.23, "Cl124": 0.0}, "work_function_eV": 3.55, "dipole_e_Å": 1.23}, {"state": "the products on the surface", "energy_eV": -5.95, "lengths_Å": {"Mo121–Cl124": 4.51, "Mo121–W70": 3.24, "Cl124–W71": 2.35}, "height_of_its_Mo_above_the_undisturbed_layer's_highest_heavy_atom_Å": -1.3, "bonded_neighbours_Å": {"W70": "Cl125 2.46, 10 W at 2.70 to 3.22, Mo121 3.24", "W71": "Cl124 2.35, 10 W at 2.70 to 3.18", "Mo121": "Cl123 2.44, Cl126 2.45, Cl122 2.46, Cl125 2.46, S97 2.62, W69 2.65, W65 2.83, W64 2.88, W70 3.24", "Cl124": "W71 2.35"}, "bader_charges_e": {"W70": 0.31, "W71": 0.34, "Mo121": 1.08, "Cl124": -0.59}, "moments_muB": {"cell": 0.81, "W70": 0.0, "W71": 0.0, "Mo121": 0.76, "Cl124": 0.0}, "work_function_eV": 3.67, "dipole_e_Å": 1.14}], "positions_Å": {"the reaction's top": "W64 2.39 3.84 12.70; W65 2.14 6.54 12.66; W66 -0.58 8.17 12.65; W69 4.91 4.89 12.75; W70 4.64 7.64 12.76; W71 1.94 9.31 12.76; W82 -0.41 5.41 12.78; Mo121 3.37 6.09 14.89; Cl122 2.73 6.13 17.19; Cl123 5.18 4.61 15.19; Cl124 1.91 9.30 15.14; Cl125 4.92 7.86 15.21; Cl126 0.11 6.87 14.70"}, "notes_on_the_results": {"doubts": ["Its saddle wasn't followed down to the reactants and the products.", "The search moved inhibitors by up to 1.9 Å across the face, and the energies include that. No barrier to those moves was calculated, so the layer may block more than this shows.", "Bonds that the equation doesn't show have changed in the reaction's top (Mo121–Cl126 parted), and its energy includes that."]}}, {"sort": "the reaction of a pose as DFT relaxed it", "equation": "MoCl₅ → its products* (Mo–Cl parted)", "outcome": "A pose that the learned potential had reached from the gas, with springs keeping the precursor whole, reacted as DFT relaxed it. No barrier before that pose was searched for.", "values": [{"quantity": "reaction energy with all the products on the surface, from the layer and the gas apart", "eV": {"r²SCAN+rVV10": -5.65, "optB88-vdW": -5.04, "rev-vdW-DF2": -5.22}, "agreement": "The slab's 3 methods with dispersion agree on the sign, and span 0.61 eV, or 11% of r²SCAN+rVV10's value."}], "states": [{"state": "the products on the surface", "energy_eV": -5.65, "height_of_its_Mo_above_the_undisturbed_layer's_highest_heavy_atom_Å": -1.2, "bader_charges_e": {"Mo121": 1.02}, "work_function_eV": 3.62, "dipole_e_Å": 1.17}]}], "not_searched": ["No further reaction was searched, since in the learned potential the precursor reacts freely with the face itself."], "note_on_the_rates": "The bound precursor hardly leaves at these temperatures, so its metal is taken up however slowly it then reacts.", "rates": {"celsius": [250, 400, 550], "gas_pressure_Pa": 10, "log10_collisions_with_a_site_per_second": [4.1, 4.1, 4.0], "the_whole_molecule": {"vibrations": "estimated", "entropy_of_adsorption_J_per_mol_K_at_400_C_and_1_bar": -207, "desorption": {"log10_prefactor_per_second_at_400_C": 18.7, "arrhenius_activation_energy_eV_at_400_C": {"r²SCAN+rVV10": 5.63, "rev-vdW-DF2": 5.14, "optB88-vdW": 5.11}, "log10_rate_constant_per_second": {"r²SCAN+rVV10": [-35.5, -23.4, -15.8], "rev-vdW-DF2": [-30.8, -19.8, -12.8], "optB88-vdW": [-30.5, -19.6, -12.6], "spread": [5.0, 3.8, 3.2]}}, "log10_share_of_sites_taken_if_it_did_not_react": {"r²SCAN+rVV10": [0.0, 0.0, 0.0], "rev-vdW-DF2": [0.0, 0.0, 0.0], "optB88-vdW": [0.0, 0.0, 0.0], "spread": [0.0, 0.0, 0.0]}}, "reactions": [{"equation": "MoCl₅ → MoCl₄* + Cl*", "note": "By r²SCAN+rVV10 at 250 °C its product mostly falls back, so its rate rests on the assumed further step, and would be higher if that is quicker, as when its parts move apart on the metal or one of them desorbs.", "vibrations": "from the clean face and estimated", "over_its_transition_state_from_the_bound_molecule": {"log10_prefactor_per_second_at_400_C": 13.2, "arrhenius_activation_energy_eV_at_400_C": {"r²SCAN+rVV10": 0.23, "rev-vdW-DF2": 0.19, "optB88-vdW": 0.13}, "log10_rate_constant_per_second": {"r²SCAN+rVV10": [11.0, 11.5, 11.8], "rev-vdW-DF2": [11.4, 11.8, 12.1], "optB88-vdW": [12.0, 12.2, 12.4], "spread": [1.0, 0.7, 0.6]}}, "log10_reverse_rate_constant_per_second": {"r²SCAN+rVV10": [8.2, 9.1, 9.7], "rev-vdW-DF2": [7.7, 8.7, 9.4], "optB88-vdW": [8.0, 8.9, 9.5], "spread": [0.5, 0.4, 0.3]}, "log10_rate_of_first_reaching_its_product_per_site_per_second": {"r²SCAN+rVV10": [4.1, 4.1, 4.0], "rev-vdW-DF2": [4.1, 4.1, 4.0], "optB88-vdW": [4.1, 4.1, 4.0], "spread": [0.0, 0.0, 0.0]}, "log10_rate_per_site_per_second_if_it_were_the_only_reaction": {"r²SCAN+rVV10": [2.8, 2.4, 2.1], "rev-vdW-DF2": [3.6, 3.0, 2.7], "optB88-vdW": [3.8, 3.2, 2.9], "spread": [1.0, 0.8, 0.8]}}, {"equation": "MoCl₅ → its products* (Mo–Cl parted)", "note": "No barrier was found on the path to its product. By r²SCAN+rVV10 at 250 °C its product mostly falls back, so its rate rests on the assumed further step, and would be higher if that is quicker.", "vibrations": "estimated", "log10_rate_per_site_per_second_if_it_were_the_only_reaction": {"r²SCAN+rVV10": [-0.1, 0.1, 0.3], "rev-vdW-DF2": [0.5, 0.6, 0.7], "optB88-vdW": [-1.0, -0.6, -0.3], "spread": [1.5, 1.2, 1.0]}}]}}, "run_times": ["annealing of the layer with the learned potential PET-MAD and D3(BJ), 2 runs (120 to 129 atoms): 223 to 730 s each on 16 vCPUs (AMD EPYC, Intel Xeon).", "search for the precursor's poses on the layer with the learned potential PET-MAD and D3(BJ), 2 runs (126 to 135 atoms): 505 to 779 s each on 16 vCPUs (AMD EPYC).", "search for the precursor's reaction in the layer with the learned potential PET-MAD and D3(BJ), 2 runs (126 to 135 atoms): 2,466 to 2,992 s each on 16 vCPUs (AMD EPYC).", "r²SCAN+rVV10 relaxation of a molecule in the DFT code, with the learned potential PET-MAD choosing the steps (6 atoms): 102 s on 8 vCPUs (AMD EPYC).", "r²SCAN+rVV10 single point of a molecule in the DFT code, with a search for lower electronic states (6 atoms): 49 s on 8 vCPUs (AMD EPYC).", "r²SCAN+rVV10 relaxation, with the learned potential PET-MAD choosing the steps, 5 runs (126 to 135 atoms): 315 to 4,455 s each on 32 vCPUs (AMD EPYC, Intel Xeon).", "anneals by molecular dynamics, and relaxations with a learned potential, and not DFT, 4 runs (126 to 135 atoms): 141 to 167 s each on one shared H100.", "r²SCAN+rVV10 single point, with a search for lower electronic states, 7 runs (126 to 135 atoms): 384 to 1,002 s each on 32 vCPUs (Intel Xeon).", "r²SCAN+rVV10 relaxation, with the learned potential PET-MAD choosing the steps, 5 runs (120 to 129 atoms): 94 to 221 s each on 16 vCPUs (AMD EPYC, Intel Xeon).", "r²SCAN+rVV10 single point, with a search for lower electronic states, 3 runs (120 to 129 atoms): 1,004 to 1,878 s each on 16 vCPUs (AMD EPYC, Intel Xeon).", "r²SCAN+rVV10 search for a saddle in the DFT code, with the learned potential PET-MAD choosing the steps, 2 runs (126 to 135 atoms): 756 to 1,390 s each on 32 vCPUs (AMD EPYC, Intel Xeon).", "rev-vdW-DF2 single point, with a search for lower electronic states, 4 runs (120 to 129 atoms): 511 to 1,567 s each on 16 vCPUs (Intel Xeon).", "optB88-vdW single point, with a search for lower electronic states, 4 runs (120 to 129 atoms): 517 to 1,220 s each on 16 vCPUs (Intel Xeon).", "rev-vdW-DF2 single point of a molecule in the DFT code, with a search for lower electronic states (6 atoms): 35 s on 8 vCPUs (AMD EPYC).", "optB88-vdW single point of a molecule in the DFT code, with a search for lower electronic states (6 atoms): 52 s on 8 vCPUs (AMD EPYC).", "rev-vdW-DF2 single point, with a search for lower electronic states, 6 runs (126 to 135 atoms): 201 to 543 s each on 32 vCPUs (AMD EPYC, Intel Xeon).", "optB88-vdW single point, with a search for lower electronic states, 6 runs (126 to 135 atoms): 231 to 398 s each on 32 vCPUs (AMD EPYC, Intel Xeon)."]}